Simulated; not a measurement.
{"formula": "CsKHgS2", "space_group": "Cmme", "property": "refractive index and optical absorption", "method": {"name": "r²SCAN+rVV10 by independent particles, moved to HSE06's gap, without excitons, local fields, phonons or spin–orbit coupling", "program": "dft", "known_error": "In our tests on 54 crystals with direct gaps over 1.2 eV, it missed the refractive index measured below the gap by 3% on average, while Abbe numbers were about a quarter too high, and absorption near the edge was often only half the measured."}, "notes": ["If p, d or f levels of Hg form a band edge, spin–orbit coupling mixes them, which can brighten a weak or forbidden transition, though not one that parity forbids, and can shrink the spread between polarisations.", "The onsets share the error of HSE06's gap. In our tests on 150 semiconductors to which it gave 1 to 4 eV, HSE06 missed the measured gap by 0.3 eV on average, and was up to about 1 eV too narrow in ionic ones.", "The remaining notes are on the crystal's structure and ground state.", "The gap in r²SCAN+rVV10 is typically 20 to 30% too narrow, by our tests."], "structure": {"cell": {"a": 6.831, "b": 15.022, "c": 6.522}, "sites": [["Cs", "4g", 0, 0.25, 0.2684], ["K", "4a", 0.25, 0, 0], ["Hg", "4d", 0, 0, 0.5], ["S", "8m", 0, 0.1211, 0.7241]], "relaxed_in": "r²SCAN+rVV10", "starting_structure": "a calculated one from the Alexandria database"}, "values": {"refractive_index_at_long_wavelengths": 2.01, "electronic_permittivity": 4.05, "refractive_index_at_589_nm": 2.11, "refractive_index_at_589_nm_by_polarisation": {"along a": 1.96, "along b": 2.24, "along c": 2.11}, "birefringence_at_long_wavelengths": 0.241, "birefringence_at_589_nm": 0.289, "abbe_number": 14, "onset_of_direct_absorption_at_1_per_μm_eV": 3.7, "onset_above_band_gap_eV": 0.47, "onset_of_direct_absorption_at_10_per_μm_eV": 3.96, "direct_absorption_at_589_nm_per_μm": 0, "efficiency_of_an_ideal_solar_cell_0.5_μm_thick_by_direct_absorption_percent": 0.6}, "ground_state": {"method": "r²SCAN+rVV10", "program": "dft", "energy_above_hull_meV_per_atom": 51, "magnetic_order": "none"}, "notes_on_the_results": {"notes": ["Every transition is moved up by 0.68 eV, which makes the least direct gap 3.23 eV, as in HSE06. That is also its band gap.", "The transition across r²SCAN+rVV10's least direct gap, at Γ, is forbidden or nearly so: its Kane energy 2|p|²/m is under 0.01 eV. The first transition at that point whose mean Kane energy is 1 eV or more lies 0.83 eV higher.", "Direct absorption that is under 1 per μm, but can still matter in a thick piece, begins at the least direct gap of 3.23 eV.", "Some polarisation reaches 1 per μm at 3.65 eV, and at 3.87 eV all of them do, a spread of 0.22 eV. By axis, it is first reached at 3.70 eV along a, 3.65 eV along b and 3.87 eV along c.", "Up to 10 eV, the mean ε₂, smoothed by 0.1 eV, has peaks of 4.8 at 4.5 eV and 6.8 at 5.7 eV."]}, "run_times": {"this_property": ["HSE06 single point with band energies (10 atoms, 36 k-points, bands at 6 k-points): 26 s on 16 vCPUs (Intel Xeon).", "r²SCAN+rVV10 single point with independent-particle optics (10 atoms, 48 k-points, 108 bands, k·p interpolation between the k-points): 67 s on 4 vCPUs (Intel Xeon).", "r²SCAN+rVV10 single point with independent-particle optics (10 atoms, 48 k-points, 1 k-point for the optics, 24 empty bands): 34 s on 4 vCPUs (Intel Xeon).", "Together these used 14 vCPU-minutes."]}}